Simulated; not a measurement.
{"formula": "Zn5TeSe4", "space_group": "R3m", "property": "elastic stiffness", "method": {"name": "r²SCAN, from the stresses under strains of about 1% with the atoms relaxed, at 0 K", "program": "dft", "known_error": "In our tests of r²SCAN on semiconductors and insulators without moments, the bulk modulus was typically 6% from the measured one (167 crystals), and the shear modulus 4%, mostly too high (57)."}, "notes": ["The constants are the independent ones, in Voigt's notation, with x along a and y in the plane of a and b.", "The first three moduli are a polycrystal's, as Hill's means of Reuss's and Voigt's bounds, and they give the sound speeds and the Debye temperature. The hydrostatic bulk modulus is a single crystal's, in the limit of zero pressure. The minimum conductivity is Cahill's estimate of what vibrations alone would carry in the same solid fully disordered, at high temperature, and isn't the crystal's.", "An elastically stable crystal can still have unstable vibrations.", "The values leave out spin–orbit coupling.", "The remaining notes are on the crystal's structure and ground state.", "With spin–orbit coupling a gap in r²SCAN is usually too narrow, so it needn't be nearer the real one than the gap without."], "caution": "The crystal's structure or ground state is in some doubt; see the notes after the results.", "structure": {"cell": {"a": 4.072, "c": 49.845}, "sites": [["Zn", "3a", 0, 0, 0], ["Zn", "3a", 0, 0, 0.1946], ["Zn", "3a", 0, 0, 0.398], ["Zn", "3a", 0, 0, 0.593], ["Zn", "3a", 0, 0, 0.7963], ["Te", "3a", 0, 0, 0.6459], ["Se", "3a", 0, 0, 0.049], ["Se", "3a", 0, 0, 0.2439], ["Se", "3a", 0, 0, 0.4473], ["Se", "3a", 0, 0, 0.8456]], "relaxed_in": "r²SCAN", "starting_structure": "a calculated one from the Alexandria database"}, "values": {"bulk_modulus_GPa": 61.2, "shear_modulus_GPa": 28.8, "young_modulus_GPa": 74.7, "poisson_ratio": 0.3, "elastically_stable": true, "elastic_constants_GPa": {"C11": 106, "C12": 41.4, "C13": 35.1, "C33": 115, "C44": 25.0, "C14": -10.0}, "density_g_per_cm3": 5.36, "hydrostatic_bulk_modulus_GPa": 61.2, "bulk_modulus_bounds_GPa": [61.2, 61.2], "shear_modulus_bounds_GPa": [26.8, 30.9], "universal_anisotropy_index": 0.77, "bulk_over_shear_modulus": 2.12, "young_moduli_along_x_y_z_GPa": [78.5, 78.5, 97.9], "linear_compressibilities_along_x_y_z_per_TPa": [5.49, 5.49, 5.36], "longitudinal_sound_speed_km_per_s": 4.31, "transverse_sound_speed_km_per_s": 2.32, "mean_sound_speed_km_per_s": 2.59, "debye_temperature_K": 268, "minimum_lattice_thermal_conductivity_W_per_m_K": 0.6}, "ground_state": {"method": "r²SCAN", "program": "dft", "energy_above_hull_meV_per_atom": 20, "magnetic_order": "none"}, "notes_on_the_results": {"notes": ["The remaining notes are on the crystal's structure and ground state.", "Without spin–orbit coupling, a narrow gap in r²SCAN of a compound of Sb, Te, Hg or Tl can be too wide as well as too narrow."]}, "run_times": {"this_property": ["r²SCAN relaxation in a fixed cell for the elastic constants, 4 runs (10 atoms, 200 k-points, 4 steps): 31 to 45 s each on 16 vCPUs (AMD EPYC), summing to 2.5 min."]}}